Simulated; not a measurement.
{"formula": "Re7B3", "space_group": "P6_3mc", "property": "plasma frequency and Fermi velocity", "method": {"name": "r²SCAN", "program": "The DFT code and BoltzTraP2 26.3.1", "known_error": "In our tests on 28 metals, its plasma frequencies missed the measured ones by 13% in the median and were mostly too high, most of all in the magnets Fe and FeSn, at 1.7 and 2.6 times the measured."}, "notes": ["BoltzTraP2 interpolated the bands from 190 irreducible k-points. The sums over the Fermi surface are at 300 K, without spin–orbit coupling. The plasma frequency is Drude's, unscreened. All electrons are taken to have one mean free path λ, which isn't calculated. Correlations that make electrons heavier are left out."], "values": {"plasma_frequency_eV": 3.08, "rms_fermi_velocity_1e5_m_per_s": 3.07, "resistivity_times_mean_free_path_1e-16_ohm_m2": 16.3, "lowest_plasma_frequency_eV": 3.06, "highest_plasma_frequency_eV": 3.13, "resistivity_times_mean_free_path_along_best_axis_1e-16_ohm_m2": 15.6, "resistivity_times_mean_free_path_along_worst_axis_1e-16_ohm_m2": 16.7}, "structure": {"cell": {"a": 7.5, "c": 4.888}, "sites": [["Re", "2b", "1/3", "2/3", 0], ["Re", "6c", 0.1227, 0.8773, 0.1665], ["Re", "6c", 0.4544, 0.5456, 0.4632], ["B", "6c", 0.1898, 0.8102, 0.7549]], "relaxed_in": "r²SCAN", "starting_structure": "a calculated one from the Materials Project"}, "ground_state": {"method": "r²SCAN", "program": "dft", "energy_above_hull_meV_per_atom": 12, "magnetic_order": "none"}, "notes_on_the_results": {"notes": ["The plasma frequency is 3.06 eV in the ab plane and 3.13 along c, with a root mean square of 3.08. On their own k-mesh, these sums have 0.46 states per eV and atom at the Fermi level.", "The resistivity times λ is 16.7 × 10⁻¹⁶ Ω m² in the ab plane and 15.6 along c, with a harmonic mean of 16.3."]}, "run_times": {"this_property": ["r²SCAN single point with band energies, 5 runs (20 atoms, 216 k-points): from 12 s (bands at 42 k-points) to 52 s (bands at 320 k-points) on 16 vCPUs (AMD EPYC), summing to 2.7 min.", "BoltzTraP2, band interpolation and Boltzmann transport, 3 runs (20 atoms, 11 bands): from 5 s (42 irreducible k-points) to 5 s (190 irreducible k-points) on 4 vCPUs (AMD EPYC), summing to 15 s.", "Together these used 44 vCPU-minutes."]}}